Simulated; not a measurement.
{"material": "amorphous Hf₀.₉P₀.₁O₂.₀₅ on GaN", "family": "amorphous insulators on GaN and silicon carbide", "design": {"channel": "GaN", "host": "Hf", "guest": "P", "share": 0.1, "nitrogen": 0}, "what": "one periodic stack of amorphous Hf₀.₉P₀.₁O₂.₀₅ and GaN(0001), with two interfaces", "formula": "Ga120Hf32H18N120O83P4", "method": "Quenched from the melt with the learned potential PET-MAD, and partly relaxed in r²SCAN with the channel's inner planes held. The barriers use this stack's line-up, HSE06 edges for the channel, and dielectric-dependent PBE0 edges for the vibrating glass. The channel is two mirrored halves, whose backs are capped with hydrogen and face each other across a gap.", "check_against_measurements": {"summary": "Barriers for holes were compared with 18 photoemission values from three groups, mostly of simple oxides on GaN. A change of insulator within one group's values was 0.63 eV off, against 1.03 eV for predicting no change, but among the metal oxides alone it was hardly better than predicting no change. Barriers for electrons failed the same check (1.6 eV off, no better than no change), and oxynitrides, the interface's own dipole and the other properties are unchecked.", "properties": {"barrier for holes": {"bar": "missed, with an error in a change of 0.63 eV, where 0.5 was allowed and predicting no change gives 1.03", "least_change_taken_as_resolved": "0.65 eV"}}, "failed": {"barrier for electrons": "an error in a change of 1.63 eV, against a bar of 0.50 and 1.60 for predicting no change"}}, "known_limit": "Against 12 measured cases on GaN and SiC, ten of this method's conduction edges were within about 0.8 eV, as often high as low. MgO's was about 3 eV too low, and that of an oxide of Al and Ti 1.5 eV too high. So a change in the barrier for electrons between insulators was no better than predicting none.", "caveats": ["By our own rule, a cell is partly crystallised if its cations' strongest Bragg peak is over half a perfect crystal's. Glassy ones have 0.15 to 0.4 of it, and some lie between.", "The hybrid's gaps of these glasses can miss those of real films by about 2 eV either way. Silica's is 9.9 eV against a measured 8.9 (Afanas'ev and Stesmans, 2000), and MgO's barriers on GaN are 2.3 eV for holes and 0.1 for electrons, against a measured 1.2 and 2.8 (Supardan and colleagues, 2019)."], "against_photoemission": "This very pair wasn't compared. In the check's HfO₂ on GaN, the barrier for holes is 0.31 eV above the median of 2 series of measurements (whose values span 1.3 eV). This design may miss by another amount.", "quench_ps": 13.8, "partly_crystallised": false, "strongest_bragg_peak_of_the_cations": 0.278, "barriers_ev": {"electrons": 2.488, "holes": 0.752}, "r2scan_gap_at_one_k_point_ev": 2.186, "largest_force_left_ev_angstrom": 0.258, "structure_from_learned_potential": {"lattice_angstrom": [[9.567, 5.524, 0.0], [-9.567, 5.524, 0.0], [0.0, 0.0, 46.389]], "sites_fractional": [["Ga", 0.9991, 0.4997, 0.6042], ["Ga", 0.1678, 0.8323, 0.6036], ["Ga", 0.9961, 0.9976, 0.6024], ["Ga", 0.1679, 0.3318, 0.6041], ["Ga", 0.3327, 0.6633, 0.6053], ["Ga", 0.3304, 0.1641, 0.6041], ["Ga", 0.5013, 0.5012, 0.606], ["Ga", 0.6656, 0.8331, 0.6035], ["Ga", 0.4982, 0.999, 0.6027], ["Ga", 0.667, 0.3317, 0.605], ["Ga", 0.8291, 0.6646, 0.605], ["Ga", 0.8334, 0.1655, 0.6033], ["N", 0.1666, 0.664, 0.5908], ["N", 0.3315, 0.9997, 0.5899], ["N", 0.1661, 0.1666, 0.5901], ["N", 0.3341, 0.498, 0.5913], ["N", 0.4961, 0.8304, 0.591], ["N", 0.4994, 0.333, 0.5924], ["N", 0.6648, 0.6644, 0.5904], ["N", 0.8304, 0.9993, 0.5897], ["N", 0.6666, 0.1664, 0.5902], ["N", 0.8331, 0.4997, 0.5912], ["N", 0.9981, 0.8291, 0.5914], ["N", 0.0024, 0.3343, 0.5912], ["Ga", 0.167, 0.6661, 0.5488], ["Ga", 0.333, 0.0001, 0.5482], ["Ga", 0.167, 0.1671, 0.5483], ["Ga", 0.3339, 0.4999, 0.549], ["Ga", 0.4993, 0.8326, 0.5488], ["Ga", 0.5001, 0.3337, 0.5494], ["Ga", 0.6663, 0.6659, 0.5487], ["Ga", 0.8326, 0.9999, 0.5481], ["Ga", 0.6668, 0.1671, 0.5485], ["Ga", 0.8333, 0.5001, 0.5489], ["Ga", 0.9995, 0.8321, 0.5488], ["Ga", 0.0007, 0.3337, 0.5487], ["N", 0.0, 0.5, 0.5351], ["N", 0.1667, 0.8333, 0.5351], ["N", 0.0, 0.0, 0.5351], ["N", 0.1667, 0.3333, 0.5351], ["N", 0.3333, 0.6667, 0.5351], ["N", 0.3333, 0.1667, 0.5351], ["N", 0.5, 0.5, 0.5351], ["N", 0.6667, 0.8333, 0.5351], ["N", 0.5, 0.0, 0.5351], ["N", 0.6667, 0.3333, 0.5351], ["N", 0.8333, 0.6667, 0.5351], ["N", 0.8333, 0.1667, 0.5351], ["Ga", 0.0, 0.5, 0.4929], ["Ga", 0.1667, 0.8333, 0.4929], ["Ga", 0.0, 0.0, 0.4929], ["Ga", 0.1667, 0.3333, 0.4929], ["Ga", 0.3333, 0.6667, 0.4929], ["Ga", 0.3333, 0.1667, 0.4929], ["Ga", 0.5, 0.5, 0.4929], ["Ga", 0.6667, 0.8333, 0.4929], ["Ga", 0.5, 0.0, 0.4929], ["Ga", 0.6667, 0.3333, 0.4929], ["Ga", 0.8333, 0.6667, 0.4929], ["Ga", 0.8333, 0.1667, 0.4929], ["N", 0.1667, 0.6667, 0.4791], ["N", 0.3333, 1.0, 0.4791], ["N", 0.1667, 0.1667, 0.4791], ["N", 0.3333, 0.5, 0.4791], ["N", 0.5, 0.8333, 0.4791], ["N", 0.5, 0.3333, 0.4791], ["N", 0.6667, 0.6667, 0.4791], ["N", 0.8333, 1.0, 0.4791], ["N", 0.6667, 0.1667, 0.4791], ["N", 0.8333, 0.5, 0.4791], ["N", 0.0, 0.8333, 0.4791], ["N", 1.0, 0.3333, 0.4791], ["Ga", 0.1667, 0.6667, 0.4369], ["Ga", 0.3333, 1.0, 0.4369], ["Ga", 0.1667, 0.1667, 0.4369], ["Ga", 0.3333, 0.5, 0.4369], ["Ga", 0.5, 0.8333, 0.4369], ["Ga", 0.5, 0.3333, 0.4369], ["Ga", 0.6667, 0.6667, 0.4369], ["Ga", 0.8333, 1.0, 0.4369], ["Ga", 0.6667, 0.1667, 0.4369], ["Ga", 0.8333, 0.5, 0.4369], ["Ga", 0.0, 0.8333, 0.4369], ["Ga", 1.0, 0.3333, 0.4369], ["N", 0.0, 0.5, 0.4231], ["N", 0.1667, 0.8333, 0.4231], ["N", 0.0, 0.0, 0.4231], ["N", 0.1667, 0.3333, 0.4231], ["N", 0.3333, 0.6667, 0.4231], ["N", 0.3333, 0.1667, 0.4231], ["N", 0.5, 0.5, 0.4231], ["N", 0.6667, 0.8333, 0.4231], ["N", 0.5, 0.0, 0.4231], ["N", 0.6667, 0.3333, 0.4231], ["N", 0.8333, 0.6667, 0.4231], ["N", 0.8333, 0.1667, 0.4231], ["Ga", 0.0, 0.5, 0.3809], ["Ga", 0.1667, 0.8333, 0.3809], ["Ga", 0.0, 0.0, 0.3809], ["Ga", 0.1667, 0.3333, 0.3809], ["Ga", 0.3333, 0.6667, 0.3809], ["Ga", 0.3333, 0.1667, 0.3809], ["Ga", 0.5, 0.5, 0.3809], ["Ga", 0.6667, 0.8333, 0.3809], ["Ga", 0.5, 0.0, 0.3809], ["Ga", 0.6667, 0.3333, 0.3809], ["Ga", 0.8333, 0.6667, 0.3809], ["Ga", 0.8333, 0.1667, 0.3809], ["N", 0.1667, 0.6667, 0.3671], ["N", 0.3333, 1.0, 0.3671], ["N", 0.1667, 0.1667, 0.3671], ["N", 0.3333, 0.5, 0.3671], ["N", 0.5, 0.8333, 0.3671], ["N", 0.5, 0.3333, 0.3671], ["N", 0.6667, 0.6667, 0.3671], ["N", 0.8333, 1.0, 0.3671], ["N", 0.6667, 0.1667, 0.3671], ["N", 0.8333, 0.5, 0.3671], ["N", 0.0, 0.8333, 0.3671], ["N", 1.0, 0.3333, 0.3671], ["H", 0.3333, 1.0, 0.3451], ["H", 0.1667, 0.1667, 0.3451], ["H", 0.3333, 0.5, 0.3451], ["H", 0.5, 0.8333, 0.3451], ["H", 0.6667, 0.6667, 0.3451], ["H", 0.6667, 0.1667, 0.3451], ["H", 0.8333, 0.5, 0.3451], ["H", 0.0, 0.8333, 0.3451], ["H", 1.0, 0.3333, 0.3451], ["Ga", 0.0012, 0.4928, 0.0019], ["Ga", 0.168, 0.83, 0.9988], ["Ga", 0.0076, 0.999, 0.9984], ["Ga", 0.1715, 0.3306, 0.9992], ["Ga", 0.3322, 0.6608, 0.9999], ["Ga", 0.3378, 0.1657, 0.9994], ["Ga", 0.5018, 0.4937, 0.9998], ["Ga", 0.6689, 0.8297, 0.0071], ["Ga", 0.5016, 0.9956, 0.9999], ["Ga", 0.6688, 0.3248, 0.9977], ["Ga", 0.8379, 0.6616, 0.0002], ["Ga", 0.8382, 0.1642, 0.9999], ["N", 0.1678, 0.6652, 0.0141], ["N", 0.3347, 0.9947, 0.0131], ["N", 0.1709, 0.1653, 0.014], ["N", 0.3369, 0.4972, 0.0136], ["N", 0.5006, 0.8284, 0.0141], ["N", 0.5052, 0.329, 0.0136], ["N", 0.6707, 0.6634, 0.0139], ["N", 0.8381, 0.9963, 0.0135], ["N", 0.6691, 0.1597, 0.0138], ["N", 0.8321, 0.4925, 0.014], ["N", 0.0026, 0.8309, 0.0132], ["N", 0.0035, 0.3273, 0.0144], ["Ga", 0.1668, 0.6672, 0.0559], ["Ga", 0.3331, 0.9993, 0.0555], ["Ga", 0.1677, 0.167, 0.0556], ["Ga", 0.3335, 0.4992, 0.0556], ["Ga", 0.4984, 0.8329, 0.0567], ["Ga", 0.5009, 0.3321, 0.0555], ["Ga", 0.6671, 0.6644, 0.0567], ["Ga", 0.8361, 0.0016, 0.0564], ["Ga", 0.6671, 0.1665, 0.0556], ["Ga", 0.8324, 0.4981, 0.0558], ["Ga", 0.0008, 0.8335, 0.0555], ["Ga", 0.0009, 0.3326, 0.0561], ["N", 0.0, 0.5, 0.0698], ["N", 0.1667, 0.8333, 0.0698], ["N", 0.0, 0.0, 0.0698], ["N", 0.1667, 0.3333, 0.0698], ["N", 0.3333, 0.6667, 0.0698], ["N", 0.3333, 0.1667, 0.0698], ["N", 0.5, 0.5, 0.0698], ["N", 0.6667, 0.8333, 0.0698], ["N", 0.5, 0.0, 0.0698], ["N", 0.6667, 0.3333, 0.0698], ["N", 0.8333, 0.6667, 0.0698], ["N", 0.8333, 0.1667, 0.0698], ["Ga", 0.0, 0.5, 0.112], ["Ga", 0.1667, 0.8333, 0.112], ["Ga", 0.0, 0.0, 0.112], ["Ga", 0.1667, 0.3333, 0.112], ["Ga", 0.3333, 0.6667, 0.112], ["Ga", 0.3333, 0.1667, 0.112], ["Ga", 0.5, 0.5, 0.112], ["Ga", 0.6667, 0.8333, 0.112], ["Ga", 0.5, 0.0, 0.112], ["Ga", 0.6667, 0.3333, 0.112], ["Ga", 0.8333, 0.6667, 0.112], ["Ga", 0.8333, 0.1667, 0.112], ["N", 0.1667, 0.6667, 0.1258], ["N", 0.3333, 1.0, 0.1258], ["N", 0.1667, 0.1667, 0.1258], ["N", 0.3333, 0.5, 0.1258], ["N", 0.5, 0.8333, 0.1258], ["N", 0.5, 0.3333, 0.1258], ["N", 0.6667, 0.6667, 0.1258], ["N", 0.8333, 1.0, 0.1258], ["N", 0.6667, 0.1667, 0.1258], ["N", 0.8333, 0.5, 0.1258], ["N", 0.0, 0.8333, 0.1258], ["N", 1.0, 0.3333, 0.1258], ["Ga", 0.1667, 0.6667, 0.168], ["Ga", 0.3333, 1.0, 0.168], ["Ga", 0.1667, 0.1667, 0.168], ["Ga", 0.3333, 0.5, 0.168], ["Ga", 0.5, 0.8333, 0.168], ["Ga", 0.5, 0.3333, 0.168], ["Ga", 0.6667, 0.6667, 0.168], ["Ga", 0.8333, 1.0, 0.168], ["Ga", 0.6667, 0.1667, 0.168], ["Ga", 0.8333, 0.5, 0.168], ["Ga", 0.0, 0.8333, 0.168], ["Ga", 1.0, 0.3333, 0.168], ["N", 0.0, 0.5, 0.1818], ["N", 0.1667, 0.8333, 0.1818], ["N", 0.0, 0.0, 0.1818], ["N", 0.1667, 0.3333, 0.1818], ["N", 0.3333, 0.6667, 0.1818], ["N", 0.3333, 0.1667, 0.1818], ["N", 0.5, 0.5, 0.1818], ["N", 0.6667, 0.8333, 0.1818], ["N", 0.5, 0.0, 0.1818], ["N", 0.6667, 0.3333, 0.1818], ["N", 0.8333, 0.6667, 0.1818], ["N", 0.8333, 0.1667, 0.1818], ["Ga", 0.0, 0.5, 0.2239], ["Ga", 0.1667, 0.8333, 0.2239], ["Ga", 0.0, 0.0, 0.2239], ["Ga", 0.1667, 0.3333, 0.2239], ["Ga", 0.3333, 0.6667, 0.2239], ["Ga", 0.3333, 0.1667, 0.2239], ["Ga", 0.5, 0.5, 0.2239], ["Ga", 0.6667, 0.8333, 0.2239], ["Ga", 0.5, 0.0, 0.2239], ["Ga", 0.6667, 0.3333, 0.2239], ["Ga", 0.8333, 0.6667, 0.2239], ["Ga", 0.8333, 0.1667, 0.2239], ["N", 0.1667, 0.6667, 0.2377], ["N", 0.3333, 1.0, 0.2377], ["N", 0.1667, 0.1667, 0.2377], ["N", 0.3333, 0.5, 0.2377], ["N", 0.5, 0.8333, 0.2377], ["N", 0.5, 0.3333, 0.2377], ["N", 0.6667, 0.6667, 0.2377], ["N", 0.8333, 1.0, 0.2377], ["N", 0.6667, 0.1667, 0.2377], ["N", 0.8333, 0.5, 0.2377], ["N", 0.0, 0.8333, 0.2377], ["N", 1.0, 0.3333, 0.2377], ["H", 0.3333, 1.0, 0.2597], ["H", 0.1667, 0.1667, 0.2597], ["H", 0.3333, 0.5, 0.2597], ["H", 0.5, 0.8333, 0.2597], ["H", 0.6667, 0.6667, 0.2597], ["H", 0.6667, 0.1667, 0.2597], ["H", 0.8333, 0.5, 0.2597], ["H", 0.0, 0.8333, 0.2597], ["H", 1.0, 0.3333, 0.2597], ["O", 0.3467, 0.4136, 0.9039], ["O", 0.5525, 0.94, 0.9057], ["O", 0.3325, 0.7655, 0.75], ["Hf", 0.4116, 0.443, 0.7866], ["Hf", 0.0107, 0.6246, 0.9385], ["Hf", 0.2056, 0.0257, 0.9347], ["O", 0.9497, 0.9723, 0.7436], ["O", 0.8172, 0.1492, 0.744], ["Hf", 0.4831, 0.8327, 0.7202], ["O", 0.9993, 0.5039, 0.6456], ["O", 0.8312, 0.1192, 0.9065], ["O", 0.7827, 0.9205, 0.8746], ["Hf", 0.0879, 0.0832, 0.7802], ["Hf", 0.0063, 0.7517, 0.7778], ["O", 0.6619, 0.8558, 0.739], ["O", 0.6984, 0.0829, 0.8588], ["O", 0.6848, 0.3351, 0.6447], ["Hf", 0.751, 0.8088, 0.7717], ["O", 0.876, 0.3883, 0.8478], ["O", 0.1266, 0.113, 0.9102], ["O", 0.846, 0.5283, 0.9116], ["O", 0.8497, 0.6463, 0.9607], ["O", 0.41, 0.6816, 0.9096], ["O", 0.9962, 0.6638, 0.6893], ["Hf", 0.7508, 0.4028, 0.8772], ["O", 0.1878, 0.2172, 0.745], ["O", 0.0741, 0.3605, 0.9115], ["Hf", 0.0207, 0.1829, 0.932], ["Hf", 0.1327, 0.1293, 0.6671], ["Hf", 0.6732, 0.7009, 0.6703], ["O", 0.4943, 0.5163, 0.6466], ["O", 0.9953, 0.0083, 0.641], ["O", 0.8406, 0.189, 0.6429], ["O", 0.1755, 0.6545, 0.916], ["O", 0.1751, 0.3366, 0.9594], ["O", 0.8426, 0.1492, 0.96], ["Hf", 0.511, 0.0594, 0.8745], ["Hf", 0.1732, 0.6728, 0.6699], ["Hf", 0.9926, 0.3286, 0.67], ["O", 0.3329, 0.8342, 0.6911], ["O", 0.8472, 0.7094, 0.7434], ["O", 0.0329, 0.0199, 0.9595], ["Hf", 0.2483, 0.5001, 0.928], ["O", 0.4516, 0.3747, 0.7435], ["Hf", 0.2504, 0.6115, 0.7878], ["O", 0.5194, 0.0127, 0.7387], ["O", 0.1095, 0.6685, 0.7917], ["O", 0.8269, 0.5533, 0.7821], ["O", 0.4267, 0.6054, 0.8134], ["O", 0.8359, 0.8505, 0.6926], ["O", 0.1698, 0.3247, 0.6465], ["O", 0.3403, 0.1559, 0.9605], ["O", 0.4985, 0.021, 0.6421], ["P", 0.3215, 0.2477, 0.7295], ["O", 0.9255, 0.8663, 0.7947], ["O", 0.3043, 0.5006, 0.7627], ["O", 0.3073, 0.6281, 0.6452], ["Hf", 0.8328, 0.0254, 0.7172], ["O", 0.5112, 0.9787, 0.9599], ["O", 0.4776, 0.1027, 0.7873], ["O", 0.7914, 0.2716, 0.7978], ["O", 0.1988, 0.8275, 0.6428], ["O", 0.3371, 0.1177, 0.7322], ["P", 0.8167, 0.0722, 0.8739], ["O", 0.4005, 0.8052, 0.8046], ["Hf", 0.6762, 0.5444, 0.9339], ["P", 0.4499, 0.4255, 0.8804], ["Hf", 0.6837, 0.5036, 0.7456], ["Hf", 0.9544, 0.2836, 0.8226], ["O", 0.639, 0.2177, 0.9017], ["O", 0.3287, 0.6663, 0.9609], ["O", 0.1304, 0.4424, 0.8117], ["O", 0.6946, 0.335, 0.7421], ["O", 0.1638, 0.4953, 0.6895], ["Hf", 0.3311, 0.957, 0.7598], ["P", 0.5021, 0.7684, 0.8193], ["O", 0.0108, 0.4882, 0.9629], ["O", 0.5715, 0.4173, 0.8971], ["O", 0.1601, 0.8275, 0.9568], ["O", 0.3002, 0.1384, 0.6439], ["Hf", 0.8091, 0.495, 0.6717], ["O", 0.6767, 0.2924, 0.959], ["O", 0.4905, 0.6616, 0.6944], ["O", 0.9701, 0.1425, 0.7979], ["O", 0.5942, 0.25, 0.8466], ["O", 0.5551, 0.3738, 0.7999], ["O", 0.19, 0.9665, 0.7877], ["O", 0.6646, 0.8197, 0.6421], ["O", 0.3354, 0.976, 0.9097], ["Hf", 0.6758, 0.1352, 0.9373], ["O", 0.5194, 0.5746, 0.8678], ["O", 0.3102, 0.2956, 0.6977], ["O", 0.1526, 0.982, 0.6889], ["O", 0.607, 0.606, 0.7707], ["O", 0.7952, 0.6379, 0.6451], ["Hf", 0.3671, 0.8242, 0.9294], ["O", 0.2787, 0.24, 0.7999], ["Hf", 0.9888, 0.8232, 0.7113], ["Hf", 0.672, 0.1756, 0.7627], ["Hf", 0.6607, 0.1482, 0.6691], ["O", 0.6883, 0.7077, 0.9175], ["O", 0.9966, 0.1701, 0.6911], ["Hf", 0.3415, 0.4967, 0.673], ["O", 0.7517, 0.534, 0.8486], ["O", 0.6452, 0.8387, 0.8042], ["O", 0.8321, 0.3304, 0.689], ["O", 0.9521, 0.1692, 0.8581], ["O", 0.6975, 0.537, 0.6997], ["O", 0.6603, 0.9935, 0.6925], ["O", 0.36, 0.0191, 0.8473], ["Hf", 0.5908, 0.7599, 0.8887], ["Hf", 0.745, 0.4219, 0.8156], ["O", 0.5069, 0.1521, 0.6884], ["Hf", 0.341, 0.0086, 0.6698], ["Hf", 0.4112, 0.1818, 0.8225], ["O", 0.5302, 0.4993, 0.9616], ["O", 0.3904, 0.3153, 0.8569], ["O", 0.512, 0.8036, 0.8508], ["O", 0.1236, 0.8294, 0.741]]}, "structure_after_r2scan": {"lattice_angstrom": [[9.567, 5.524, 0.0], [-9.567, 5.524, 0.0], [0.0, 0.0, 46.389]], "sites_fractional": [["Ga", 0.9982, 0.503, 0.6047], ["Ga", 0.1674, 0.8358, 0.6043], ["Ga", 0.9955, 0.0002, 0.6031], ["Ga", 0.1669, 0.3343, 0.6047], ["Ga", 0.3315, 0.666, 0.6056], ["Ga", 0.3295, 0.1666, 0.6051], ["Ga", 0.5004, 0.5041, 0.6066], ["Ga", 0.6653, 0.8359, 0.6041], ["Ga", 0.4968, 0.0016, 0.6035], ["Ga", 0.6663, 0.3347, 0.6055], ["Ga", 0.8281, 0.6669, 0.6056], ["Ga", 0.8331, 0.1684, 0.6037], ["N", 0.1658, 0.6673, 0.5911], ["N", 0.331, 0.0027, 0.5903], ["N", 0.1656, 0.169, 0.5905], ["N", 0.3333, 0.5005, 0.5916], ["N", 0.4957, 0.8333, 0.5914], ["N", 0.4984, 0.3353, 0.5928], ["N", 0.6642, 0.667, 0.5908], ["N", 0.8303, 0.0021, 0.5899], ["N", 0.6658, 0.1687, 0.5906], ["N", 0.8321, 0.5023, 0.5913], ["N", 0.9974, 0.8317, 0.5917], ["N", 0.0019, 0.3375, 0.5914], ["Ga", 0.1668, 0.6667, 0.5491], ["Ga", 0.333, 0.0006, 0.5486], ["Ga", 0.167, 0.1674, 0.5487], ["Ga", 0.3338, 0.5001, 0.5493], ["Ga", 0.4992, 0.8331, 0.5491], ["Ga", 0.4998, 0.3339, 0.5498], ["Ga", 0.6662, 0.6662, 0.549], ["Ga", 0.8326, 0.0002, 0.5484], ["Ga", 0.6666, 0.1672, 0.5488], ["Ga", 0.8332, 0.5005, 0.5492], ["Ga", 0.9994, 0.8324, 0.5492], ["Ga", 0.0007, 0.3342, 0.549], ["N", 0.0, 0.5, 0.5351], ["N", 0.1667, 0.8333, 0.5351], ["N", 0.0, 0.0, 0.5351], ["N", 0.1667, 0.3333, 0.5351], ["N", 0.3333, 0.6667, 0.5351], ["N", 0.3333, 0.1667, 0.5351], ["N", 0.5, 0.5, 0.5351], ["N", 0.6667, 0.8333, 0.5351], ["N", 0.5, 0.0, 0.5351], ["N", 0.6667, 0.3333, 0.5351], ["N", 0.8333, 0.6667, 0.5351], ["N", 0.8333, 0.1667, 0.5351], ["Ga", 0.0, 0.5, 0.4929], ["Ga", 0.1667, 0.8333, 0.4929], ["Ga", 0.0, 0.0, 0.4929], ["Ga", 0.1667, 0.3333, 0.4929], ["Ga", 0.3333, 0.6667, 0.4929], ["Ga", 0.3333, 0.1667, 0.4929], ["Ga", 0.5, 0.5, 0.4929], ["Ga", 0.6667, 0.8333, 0.4929], ["Ga", 0.5, 0.0, 0.4929], ["Ga", 0.6667, 0.3333, 0.4929], ["Ga", 0.8333, 0.6667, 0.4929], ["Ga", 0.8333, 0.1667, 0.4929], ["N", 0.1667, 0.6667, 0.4791], ["N", 0.3333, 1.0, 0.4791], ["N", 0.1667, 0.1667, 0.4791], ["N", 0.3333, 0.5, 0.4791], ["N", 0.5, 0.8333, 0.4791], ["N", 0.5, 0.3333, 0.4791], ["N", 0.6667, 0.6667, 0.4791], ["N", 0.8333, 1.0, 0.4791], ["N", 0.6667, 0.1667, 0.4791], ["N", 0.8333, 0.5, 0.4791], ["N", 0.0, 0.8333, 0.4791], ["N", 1.0, 0.3333, 0.4791], ["Ga", 0.1667, 0.6667, 0.4369], ["Ga", 0.3333, 1.0, 0.4369], ["Ga", 0.1667, 0.1667, 0.4369], ["Ga", 0.3333, 0.5, 0.4369], ["Ga", 0.5, 0.8333, 0.4369], ["Ga", 0.5, 0.3333, 0.4369], ["Ga", 0.6667, 0.6667, 0.4369], ["Ga", 0.8333, 1.0, 0.4369], ["Ga", 0.6667, 0.1667, 0.4369], ["Ga", 0.8333, 0.5, 0.4369], ["Ga", 0.0, 0.8333, 0.4369], ["Ga", 1.0, 0.3333, 0.4369], ["N", 0.0, 0.5, 0.4231], ["N", 0.1667, 0.8333, 0.4231], ["N", 0.0, 0.0, 0.4231], ["N", 0.1667, 0.3333, 0.4231], ["N", 0.3333, 0.6667, 0.4231], ["N", 0.3333, 0.1667, 0.4231], ["N", 0.5, 0.5, 0.4231], ["N", 0.6667, 0.8333, 0.4231], ["N", 0.5, 0.0, 0.4231], ["N", 0.6667, 0.3333, 0.4231], ["N", 0.8333, 0.6667, 0.4231], ["N", 0.8333, 0.1667, 0.4231], ["Ga", 0.0, 0.5, 0.3809], ["Ga", 0.1667, 0.8333, 0.3809], ["Ga", 0.0, 0.0, 0.3809], ["Ga", 0.1667, 0.3333, 0.3809], ["Ga", 0.3333, 0.6667, 0.3809], ["Ga", 0.3333, 0.1667, 0.3809], ["Ga", 0.5, 0.5, 0.3809], ["Ga", 0.6667, 0.8333, 0.3809], ["Ga", 0.5, 0.0, 0.3809], ["Ga", 0.6667, 0.3333, 0.3809], ["Ga", 0.8333, 0.6667, 0.3809], ["Ga", 0.8333, 0.1667, 0.3809], ["N", 0.1667, 0.6667, 0.3671], ["N", 0.3333, 1.0, 0.3671], ["N", 0.1667, 0.1667, 0.3671], ["N", 0.3333, 0.5, 0.3671], ["N", 0.5, 0.8333, 0.3671], ["N", 0.5, 0.3333, 0.3671], ["N", 0.6667, 0.6667, 0.3671], ["N", 0.8333, 1.0, 0.3671], ["N", 0.6667, 0.1667, 0.3671], ["N", 0.8333, 0.5, 0.3671], ["N", 0.0, 0.8333, 0.3671], ["N", 1.0, 0.3333, 0.3671], ["H", 0.3333, 1.0, 0.3451], ["H", 0.1667, 0.1667, 0.3451], ["H", 0.3333, 0.5, 0.3451], ["H", 0.5, 0.8333, 0.3451], ["H", 0.6667, 0.6667, 0.3451], ["H", 0.6667, 0.1667, 0.3451], ["H", 0.8333, 0.5, 0.3451], ["H", 0.0, 0.8333, 0.3451], ["H", 1.0, 0.3333, 0.3451], ["Ga", 0.0001, 0.4965, 0.0017], ["Ga", 0.1669, 0.8331, 0.9987], ["Ga", 0.0061, 0.0021, 0.9984], ["Ga", 0.1704, 0.3338, 0.9989], ["Ga", 0.3314, 0.664, 0.9997], ["Ga", 0.3367, 0.1686, 0.9994], ["Ga", 0.5011, 0.4968, 0.9996], ["Ga", 0.6682, 0.8324, 0.007], ["Ga", 0.5011, 0.9988, 0.9999], ["Ga", 0.6684, 0.3279, 0.998], ["Ga", 0.8364, 0.6652, 0.0003], ["Ga", 0.8362, 0.1665, 0.9997], ["N", 0.1671, 0.6681, 0.014], ["N", 0.334, 0.9978, 0.013], ["N", 0.1701, 0.1686, 0.0139], ["N", 0.336, 0.5001, 0.0134], ["N", 0.4999, 0.8311, 0.014], ["N", 0.5044, 0.3321, 0.0135], ["N", 0.6696, 0.6659, 0.0141], ["N", 0.8374, 0.9994, 0.0135], ["N", 0.6683, 0.1621, 0.014], ["N", 0.8316, 0.4963, 0.0139], ["N", 0.002, 0.834, 0.0133], ["N", 0.0024, 0.3306, 0.014], ["Ga", 0.1666, 0.6675, 0.0558], ["Ga", 0.3329, 0.9997, 0.0553], ["Ga", 0.1676, 0.1676, 0.0555], ["Ga", 0.3332, 0.4995, 0.0554], ["Ga", 0.4982, 0.8332, 0.0565], ["Ga", 0.5008, 0.3326, 0.0553], ["Ga", 0.667, 0.6647, 0.0566], ["Ga", 0.8361, 0.002, 0.0563], ["Ga", 0.667, 0.1666, 0.0556], ["Ga", 0.8324, 0.4987, 0.0557], ["Ga", 0.0008, 0.8339, 0.0554], ["Ga", 0.0008, 0.333, 0.0558], ["N", 0.0, 0.5, 0.0698], ["N", 0.1667, 0.8333, 0.0698], ["N", 0.0, 0.0, 0.0698], ["N", 0.1667, 0.3333, 0.0698], ["N", 0.3333, 0.6667, 0.0698], ["N", 0.3333, 0.1667, 0.0698], ["N", 0.5, 0.5, 0.0698], ["N", 0.6667, 0.8333, 0.0698], ["N", 0.5, 0.0, 0.0698], ["N", 0.6667, 0.3333, 0.0698], ["N", 0.8333, 0.6667, 0.0698], ["N", 0.8333, 0.1667, 0.0698], ["Ga", 0.0, 0.5, 0.112], ["Ga", 0.1667, 0.8333, 0.112], ["Ga", 0.0, 0.0, 0.112], ["Ga", 0.1667, 0.3333, 0.112], ["Ga", 0.3333, 0.6667, 0.112], ["Ga", 0.3333, 0.1667, 0.112], ["Ga", 0.5, 0.5, 0.112], ["Ga", 0.6667, 0.8333, 0.112], ["Ga", 0.5, 0.0, 0.112], ["Ga", 0.6667, 0.3333, 0.112], ["Ga", 0.8333, 0.6667, 0.112], ["Ga", 0.8333, 0.1667, 0.112], ["N", 0.1667, 0.6667, 0.1258], ["N", 0.3333, 1.0, 0.1258], ["N", 0.1667, 0.1667, 0.1258], ["N", 0.3333, 0.5, 0.1258], ["N", 0.5, 0.8333, 0.1258], ["N", 0.5, 0.3333, 0.1258], ["N", 0.6667, 0.6667, 0.1258], ["N", 0.8333, 1.0, 0.1258], ["N", 0.6667, 0.1667, 0.1258], ["N", 0.8333, 0.5, 0.1258], ["N", 0.0, 0.8333, 0.1258], ["N", 1.0, 0.3333, 0.1258], ["Ga", 0.1667, 0.6667, 0.168], ["Ga", 0.3333, 1.0, 0.168], ["Ga", 0.1667, 0.1667, 0.168], ["Ga", 0.3333, 0.5, 0.168], ["Ga", 0.5, 0.8333, 0.168], ["Ga", 0.5, 0.3333, 0.168], ["Ga", 0.6667, 0.6667, 0.168], ["Ga", 0.8333, 1.0, 0.168], ["Ga", 0.6667, 0.1667, 0.168], ["Ga", 0.8333, 0.5, 0.168], ["Ga", 0.0, 0.8333, 0.168], ["Ga", 1.0, 0.3333, 0.168], ["N", 0.0, 0.5, 0.1818], ["N", 0.1667, 0.8333, 0.1818], ["N", 0.0, 0.0, 0.1818], ["N", 0.1667, 0.3333, 0.1818], ["N", 0.3333, 0.6667, 0.1818], ["N", 0.3333, 0.1667, 0.1818], ["N", 0.5, 0.5, 0.1818], ["N", 0.6667, 0.8333, 0.1818], ["N", 0.5, 0.0, 0.1818], ["N", 0.6667, 0.3333, 0.1818], ["N", 0.8333, 0.6667, 0.1818], ["N", 0.8333, 0.1667, 0.1818], ["Ga", 0.0, 0.5, 0.2239], ["Ga", 0.1667, 0.8333, 0.2239], ["Ga", 0.0, 0.0, 0.2239], ["Ga", 0.1667, 0.3333, 0.2239], ["Ga", 0.3333, 0.6667, 0.2239], ["Ga", 0.3333, 0.1667, 0.2239], ["Ga", 0.5, 0.5, 0.2239], ["Ga", 0.6667, 0.8333, 0.2239], ["Ga", 0.5, 0.0, 0.2239], ["Ga", 0.6667, 0.3333, 0.2239], ["Ga", 0.8333, 0.6667, 0.2239], ["Ga", 0.8333, 0.1667, 0.2239], ["N", 0.1667, 0.6667, 0.2377], ["N", 0.3333, 1.0, 0.2377], ["N", 0.1667, 0.1667, 0.2377], ["N", 0.3333, 0.5, 0.2377], ["N", 0.5, 0.8333, 0.2377], ["N", 0.5, 0.3333, 0.2377], ["N", 0.6667, 0.6667, 0.2377], ["N", 0.8333, 1.0, 0.2377], ["N", 0.6667, 0.1667, 0.2377], ["N", 0.8333, 0.5, 0.2377], ["N", 0.0, 0.8333, 0.2377], ["N", 1.0, 0.3333, 0.2377], ["H", 0.3333, 1.0, 0.2597], ["H", 0.1667, 0.1667, 0.2597], ["H", 0.3333, 0.5, 0.2597], ["H", 0.5, 0.8333, 0.2597], ["H", 0.6667, 0.6667, 0.2597], ["H", 0.6667, 0.1667, 0.2597], ["H", 0.8333, 0.5, 0.2597], ["H", 0.0, 0.8333, 0.2597], ["H", 1.0, 0.3333, 0.2597], ["O", 0.3382, 0.4266, 0.903], ["O", 0.5478, 0.9501, 0.9055], ["O", 0.3214, 0.743, 0.749], ["Hf", 0.4165, 0.4574, 0.7874], ["Hf", 0.0026, 0.633, 0.9382], ["Hf", 0.1999, 0.0335, 0.9346], ["O", 0.9438, 0.9846, 0.745], ["O", 0.7992, 0.1493, 0.7447], ["Hf", 0.4762, 0.8369, 0.7208], ["O", 0.9971, 0.512, 0.6459], ["O", 0.8257, 0.1263, 0.9061], ["O", 0.7758, 0.9316, 0.873], ["Hf", 0.0925, 0.1023, 0.7802], ["Hf", 0.0013, 0.7633, 0.7803], ["O", 0.6563, 0.8604, 0.7396], ["O", 0.695, 0.0979, 0.8585], ["O", 0.6851, 0.3433, 0.6451], ["Hf", 0.7541, 0.8252, 0.7721], ["O", 0.8621, 0.393, 0.8485], ["O", 0.1243, 0.1238, 0.9102], ["O", 0.8369, 0.5398, 0.9113], ["O", 0.8442, 0.657, 0.9606], ["O", 0.4019, 0.6923, 0.9089], ["O", 0.9964, 0.672, 0.6909], ["Hf", 0.7373, 0.41, 0.8774], ["O", 0.1872, 0.2287, 0.7445], ["O", 0.0641, 0.3676, 0.912], ["Hf", 0.0157, 0.1905, 0.9319], ["Hf", 0.1301, 0.1368, 0.6678], ["Hf", 0.6744, 0.7101, 0.671], ["O", 0.4936, 0.5239, 0.6468], ["O", 0.9948, 0.0151, 0.6415], ["O", 0.8412, 0.1968, 0.643], ["O", 0.1683, 0.6623, 0.9163], ["O", 0.1702, 0.3446, 0.9592], ["O", 0.8375, 0.1506, 0.96], ["Hf", 0.5029, 0.0692, 0.8739], ["Hf", 0.1721, 0.6809, 0.6702], ["Hf", 0.9926, 0.3369, 0.6706], ["O", 0.3293, 0.8411, 0.6917], ["O", 0.8483, 0.7207, 0.7455], ["O", 0.0287, 0.0255, 0.9596], ["Hf", 0.2394, 0.5103, 0.9275], ["O", 0.4513, 0.3981, 0.7437], ["Hf", 0.2483, 0.6176, 0.7873], ["O", 0.4964, 0.0019, 0.7429], ["O", 0.1581, 0.7394, 0.7915], ["O", 0.8392, 0.5646, 0.7844], ["O", 0.4197, 0.6282, 0.8125], ["O", 0.8349, 0.8558, 0.6943], ["O", 0.1667, 0.3308, 0.6465], ["O", 0.3354, 0.1619, 0.9605], ["O", 0.4954, 0.0272, 0.6427], ["P", 0.3239, 0.2644, 0.7292], ["O", 0.9285, 0.8827, 0.7958], ["O", 0.2884, 0.4911, 0.7654], ["O", 0.3048, 0.6361, 0.6452], ["Hf", 0.8267, 0.0327, 0.7178], ["O", 0.5082, 0.9838, 0.9599], ["O", 0.4762, 0.1079, 0.7904], ["O", 0.7753, 0.2713, 0.7981], ["O", 0.1964, 0.836, 0.6436], ["O", 0.3483, 0.1438, 0.7304], ["P", 0.8124, 0.0841, 0.8733], ["O", 0.4119, 0.8354, 0.801], ["Hf", 0.6729, 0.5648, 0.9329], ["P", 0.4427, 0.4411, 0.8797], ["Hf", 0.6805, 0.5157, 0.7457], ["Hf", 0.9396, 0.2905, 0.8219], ["O", 0.6291, 0.2253, 0.9022], ["O", 0.3243, 0.6737, 0.9609], ["O", 0.0984, 0.4655, 0.8097], ["O", 0.6912, 0.3484, 0.7433], ["O", 0.1631, 0.5038, 0.6896], ["Hf", 0.3221, 0.9302, 0.7707], ["P", 0.503, 0.7923, 0.8182], ["O", 0.0052, 0.4987, 0.9626], ["O", 0.564, 0.4339, 0.897], ["O", 0.1559, 0.8342, 0.957], ["O", 0.2993, 0.1461, 0.6449], ["Hf", 0.809, 0.5025, 0.6726], ["O", 0.6759, 0.2939, 0.9598], ["O", 0.4908, 0.6692, 0.6946], ["O", 0.972, 0.1595, 0.7978], ["O", 0.5791, 0.2554, 0.8474], ["O", 0.5502, 0.3776, 0.7987], ["O", 0.2019, 0.9998, 0.7915], ["O", 0.6678, 0.8295, 0.6427], ["O", 0.3292, 0.9835, 0.9099], ["Hf", 0.6715, 0.1403, 0.9367], ["O", 0.5125, 0.5911, 0.8673], ["O", 0.3095, 0.3162, 0.6975], ["O", 0.1501, 0.9911, 0.69], ["O", 0.6135, 0.6212, 0.7731], ["O", 0.7954, 0.6445, 0.6456], ["Hf", 0.3611, 0.8328, 0.9294], ["O", 0.2754, 0.261, 0.801], ["Hf", 0.9923, 0.8328, 0.713], ["Hf", 0.6553, 0.18, 0.7626], ["Hf", 0.6604, 0.1541, 0.669], ["O", 0.68, 0.7283, 0.9177], ["O", 0.9917, 0.1763, 0.6917], ["Hf", 0.3414, 0.504, 0.6736], ["O", 0.7401, 0.5407, 0.8483], ["O", 0.649, 0.8561, 0.8053], ["O", 0.8312, 0.3376, 0.6893], ["O", 0.9484, 0.1823, 0.858], ["O", 0.6979, 0.5469, 0.7005], ["O", 0.6546, 0.0001, 0.6933], ["O", 0.3455, 0.0259, 0.8482], ["Hf", 0.5824, 0.7759, 0.888], ["Hf", 0.7361, 0.4268, 0.8159], ["O", 0.511, 0.1605, 0.689], ["Hf", 0.3407, 0.0182, 0.6719], ["Hf", 0.3955, 0.1835, 0.8218], ["O", 0.5288, 0.5101, 0.9614], ["O", 0.3855, 0.3329, 0.856], ["O", 0.5004, 0.8239, 0.8497], ["O", 0.1244, 0.8508, 0.7445]]}, "definitions": "The barrier for holes is the channel's valence edge less the insulator's, and that for electrons is the insulator's conduction edge less the channel's. By our own rule, the glass's valence edge passes over one filled level for every 20 anions, which in oxides usually puts it 0.2 to 0.7 eV under the highest, and with nitrogen can put it further. Its conduction edge passes over up to as many empty levels that are spread over fewer than ten atoms.", "run_times": ["r²SCAN and HSE06 on the channel's crystal (4 atoms): 11 s on 16 vCPUs (Intel Xeon).", "melt, quench and vibrations of the glass with PET-MAD, 6 runs (110 atoms): 2,249 to 2,726 s each on 4 vCPUs (AMD EPYC).", "r²SCAN relaxation of the glass in the DFT code, 6 runs (110 atoms): 255 to 842 s each on 16 vCPUs (AMD EPYC).", "levels of the glass in the DFT code, once with HSE06 and twice with dielectric-dependent PBE0, 6 runs (110 atoms): 584 to 987 s each on 16 vCPUs (AMD EPYC, Intel Xeon).", "melt and quench of the insulator on the channel with PET-MAD, 10 runs (287 atoms): 633 to 1,623 s each on 16 vCPUs (AMD EPYC, Intel Xeon).", "r²SCAN relaxation of the stack in the DFT code, 10 runs (377 atoms): 579 to 1,246 s each on 16 vCPUs (AMD EPYC)."]}